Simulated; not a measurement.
{"step": "WF6* → WF5* + F*", "covered_by": "N(CH3)2*, 4 in the cell, or 3.2 a nm²", "face": "tetragonal WSi₂(112)", "about": "Part of a network of reactions for the thermal atomic layer deposition of WSi2 on itself. The slab was cut from the crystal at rev-vdW-DF2's lattice (a = 3.226, c = 7.858 Å), and is 8.4 Å thick, with its lowest 57% of atoms held and Si outermost. In rev-vdW-DF2 it had the lowest surface energy of 19 endings of 9 low-index faces that aren't polar, each in its smallest cell, at chemical potentials midway between those of the film's equilibria with its two neighbouring solids. In rev-vdW-DF2's tests of this slab with Cl, CO and an adatom, a finer k-mesh than the energies' moved an energy of adsorption by up to 0.005 eV (0.3%), a wider cell (where the site was the same) by 0.04 eV (2.4%), and more held layers by 0.09 eV (5.5%), where the percentages are of those energies' mean size. Its outer atoms shift off their symmetric places, in patterns that lie within 0.02 eV a cell of one another. The film is taken to be this form of the crystal, though it may grow in another, or be amorphous.", "method": "Plane-wave PAW DFT in our DFT code. rev-vdW-DF2 made the structures and vibrations, from starts that learned potentials proposed, and r²SCAN+rVV10, optB88-vdW and RPBE are single points on those structures. optB88-vdW is close kin to rev-vdW-DF2, so their agreement shows little. RPBE has no dispersion, so it binds large fragments too weakly, to the slab and to each other. A star marks what is adsorbed. Energies are electronic, with no zero-point energy unless they say so. PET-MAD ran with D3 dispersion. The slab is W24Si60, with its lowest 48 atoms held, in a cell of 1.24 nm² by 25 Å, with a dipole correction. Its k-mesh is 2×2 shifted for structures and 3×3 for energies, which are extrapolated from a Gaussian smearing of 0.2 eV. Each energy had a search for lower electronic states. rev-vdW-DF2's also tested for a magnet, and the other methods have spin only where it found one. In a bond or a structure the slab's atoms are marked (s) and the layer's (l), and z is from the slab's highest atom under the layer alone. Atoms count as bonded within 1.22 times the sum of their covalent radii plus 0.1 Å, and hollows of different stacking aren't told apart. Wavenumbers are with the slab held still, so by the reduced mass the stretch of a bond to one of its atoms is too low, by up to about half where that atom is much the lighter. The layer is held still too, so the stretch of a heavy atom's bond to one of its light atoms can be several times too low. The layer's copies are spectators, and whatever the equation names is added to them. Every structure has that same count, which stay whole on the slab but are arranged anew, and its energy is taken against the layer alone, as its own search arranged it, which needn't be the lowest way. What is added can squeeze the spectators into the rest of a small cell, which can cost more than on a wide face at this coverage. Only a metal atom that is added, bare or in a complex, may bond to spectators, and not if one of its ligands is their like. Any other bond to one counts as another species, and so as another step. Whether such a layer would form, or last at a process's temperature, isn't tested here. Each reactant and product is at its lowest found, in a cell of its own with the whole layer. But WF6* was sought by landing the free molecule, so a lower form may lie behind a barrier. A path may pass through such a form, and the values still count from the given one.", "the_layer_alone_in_rev-vdW-DF2": {"copies_by_their_bonds": {"N to 1 Si": 4}}, "search": "The learned potential PET-MAD began 18 scans and 40 guesses with the bonds half made, tried tops in 80 further arrangements of the spectators, and refined the lowest. DFT tried 3 of its lowest paths, and a lower one may exist. Moves between sites, of the spectators too, are taken to be faster than the step.", "known_errors": ["Against 15 barriers of small molecules on Ru, Rh, Ir and NiAl, derived from measurements (three are those of functionals that match molecular beams, one of them RPBE), the mean absolute error was 0.41 eV (46% of the mean size) in rev-vdW-DF2, 0.50 (55%) in r²SCAN+rVV10, 0.35 (39%) in optB88-vdW and 0.16 (18%) in RPBE. On average rev-vdW-DF2 put the 7 from the gas 0.56 eV (77%) too low, the 5 splittings on the surface 0.29 eV (31%) too low and the 3 recombinations 0.28 eV (22%) too high. In rev-vdW-DF2, 29 differences between them of over 0.2 eV (0.87 on average) were 58% off, and 86% had the right sign. So rev-vdW-DF2 missed our pass mark (0.2 eV and 25%, with differences under 50% off and 85% right in sign). RPBE met it. Trends between faces are barely tested. No measured case had a halogen, a precursor or a large ligand, or was on Mo or a silicide.", "In all 26 whole reactions that were checked against tabulated enthalpies (of metal halides, carbonyls and RuO₄), all four methods put the way from the gaseous precursor to the film too far uphill, by a mean 1.6 to 1.9 eV a molecule (47% to 57% of the mean size). Their spread doesn't show this error, and how it's shared among the steps is unknown.", "That check is of clean faces. Among spectators only two values were checked, water's binding among O on Ru and CO's barrier to burning among O on Rh (with 0.44 of a layer, against the measured 0.5), and the mean absolute error was 0.18 eV (20% of the mean size) in rev-vdW-DF2, 0.33 (37%) in r²SCAN+rVV10, 0.18 (21%) in optB88-vdW and 0.27 (30%) in RPBE. These are too few for a pass.", "A lower arrangement may exist. A fragment that is no step's reactant has seldom had such a start.", "Of 161 random states and tops on covered faces, a search twice as long from another seed found one lower by over 0.1 eV for 29 (18%), by 1.12 eV at most, and only a higher one for 25. It found one for 1 of the 2 that had none.", "In 14 random cases with no spin in the narrower cells, VASP's r²SCAN+rVV10 gave the saddles' heights over their two ends within 0.008 eV of this program's on average (1.0% of their mean size), and 0.04 eV at worst."], "outcome": "The top is a saddle that was converged on DFT's forces, with a negative curvature along its mode. DFT relaxations from its two sides gave the structures before and after it. Those could stop at 0.05 eV/Å, so either may be a shelf and no true minimum.", "top_above_the_reactants_eV": {"covered": {"rev-vdW-DF2": 0.29, "r²SCAN+rVV10": 0.38, "optB88-vdW": 0.31, "RPBE": 0.56, "range": "0.27 eV, 70% of their mean size (0.09 eV without RPBE)"}, "clean": {"rev-vdW-DF2": 0.08, "r²SCAN+rVV10": 0.08, "optB88-vdW": 0.11, "RPBE": 0.29}}, "top_above_the_free_molecule_eV": {"covered": {"rev-vdW-DF2": -0.71, "r²SCAN+rVV10": -1.06, "optB88-vdW": -0.97, "RPBE": 0.69, "range": "1.75 eV, 204% of their mean size (0.35 eV without RPBE)", "signs": "differ, but only by RPBE's"}, "clean": {"rev-vdW-DF2": -0.89, "r²SCAN+rVV10": -1.36, "optB88-vdW": -1.02, "RPBE": 0.02}}, "rise_of_the_top_from_the_clean_face_eV": {"rev-vdW-DF2": 0.18, "r²SCAN+rVV10": 0.29, "optB88-vdW": 0.04, "RPBE": 0.67, "range": "0.63 eV, 214% of their mean size (0.25 eV without RPBE)", "signs": "agree"}, "rates": {"about": "By transition-state theory, at kT/h over the highest in free energy of the top and the two sides, with no tunnelling, diffusion or count of equivalent paths. Where two fragments meet, a constant is per site, and is to be multiplied by both coverages. The adsorbate's atoms vibrate harmonically on a rigid slab, with imaginary modes and those under 50 cm⁻¹ raised to that, which understates the entropy of what is loosely bound. They leave out the layer's own vibrations and the entropy of its arrangements. The products apart have no energy here, so no rise to them is counted.", "°C": [200, 300, 400], "forward": {"rev-vdW-DF2_zero_point_change_to_the_top_eV": 0.01, "rev-vdW-DF2_prefactor_over_the_top_at_300_°C_per_s": "1.5e+12", "log10_rate_constant_per_s": {"rev-vdW-DF2": [9.0, 9.6, 9.9], "r²SCAN+rVV10": [8.0, 8.7, 9.3], "optB88-vdW": [8.9, 9.4, 9.8], "RPBE": [6.2, 7.2, 8.0], "range": [2.8, 2.4, 1.9], "range_without_RPBE": [1.0, 0.9, 0.6]}}, "from_the_gas": {"about": "Of an ideal gas that is trapped at every collision, and then either leaves or takes this step, on 15 sites a nm². It assumes a free way to where the path begins, which may be a ready hole in the layer, so the real chance may be orders of magnitude lower.", "collisions_per_site_and_s_at_10_Pa": [4700.0, 4300.0, 3900.0], "log10_chance_per_collision_if_the_way_in_is_free": {"rev-vdW-DF2": [0.0, 0.0, 0.0], "r²SCAN+rVV10": [0.0, 0.0, 0.0], "optB88-vdW": [0.0, 0.0, 0.0], "RPBE": [-11.1, -9.7, -8.6], "range": [11.1, 9.7, 8.6], "range_without_RPBE": [0.0, 0.0, 0.0]}}}, "in_rev-vdW-DF2": {"apart": {"WF6*": "F to 1 Si (×2)"}, "along_the_path": {"before": {"eV_against_the_top_on_the_structures_mesh": -0.27, "parting_W1–F5_Å": 2.21, "bonded": "F to 1 Si (×2)"}, "top": {"eV_against_the_top_on_the_structures_mesh": 0.0, "parting_W1–F5_Å": 2.79, "bonded": "W to 1 Si; F to 1 Si (×2)"}, "after": {"eV_against_the_top_on_the_structures_mesh": -0.43, "parting_W1–F5_Å": 3.34, "bonded": "W to 2 Si; F to 1 Si (×2)"}}, "at_the_top": {"bonds_to_the_slab_Å": {"W1–Si(s)": [2.76], "F5–Si(s)": [1.65], "F7–Si(s)": [1.75]}, "own_bonds_Å": {"W1–F2": 1.9, "W1–F3": 1.88, "W1–F4": 1.86, "W1–F6": 1.89, "W1–F7": 2.2}, "bader_charge_e": -1.67, "bader_charges_e": {"W1": 2.5, "F2": -0.64, "F3": -0.58, "F4": -0.58, "F5": -0.88, "F6": -0.63, "F7": -0.85}, "work_function_eV": {"the_layer_alone": 3.76, "with_it": 4.49}, "moment_of_the_cell_μB": 0.71, "wavenumbers_cm-1": "69i 44 57 78 88 105 119 132 175 186 204 220 229 261 280 464 557 574 598 615 645", "to_the_nearest_spectators_Å": ["F6–H(l) 2.30", "F2–H(l) 2.38", "F6–H(l) 2.41"], "structure_Å": "W1 0.00 0.00 2.32; F2 -1.34 -1.35 2.27; F3 -1.06 0.79 3.66; F4 0.92 -1.13 3.48; F5 2.36 -1.22 1.50; F6 1.46 1.20 2.35; F7 -0.97 1.81 1.52; Si(s) -0.26 -0.46 -0.38; Si(s) 2.43 -1.25 -0.16; Si(s) -1.01 2.13 -0.20; H(l) 1.25 3.44 1.91; H(l) -3.21 -2.64 2.99; H(l) 3.83 0.91 2.65"}}, "notes": ["On the clean face, the saddle's mode hardly changes the reacting W–F distance, so it's mainly another motion, such as a turn, a slide or an approach to the slab.", "The two faces' tops are bound in unlike ways, so their difference includes a change of path.", "In RPBE the reactant lies above the free molecule at this structure, so barriers and rates from that state mean little there."], "doubts": ["The barrier to getting through the layer from the gas has no estimate here, and may be what limits this step."], "run_times": ["a search for a fragment's layers with the learned potential PET-MAD (165 atoms): 5,395 s on 16 vCPUs (AMD EPYC).", "anneals by molecular dynamics, and relaxations with a learned potential, and not DFT (120 atoms): 59 s on one shared H100.", "relaxations with a learned potential, and not DFT (120 atoms): 2 s on one shared H100.", "rev-vdW-DF2 relaxation of a slab in our DFT code, 5 runs (120 atoms): 234 to 315 s each on 16 vCPUs (AMD EPYC, Intel Xeon).", "rev-vdW-DF2 single point on a slab in our DFT code, with a search for lower electronic states, 2 runs (120 atoms): 36 to 214 s each on 16 vCPUs (AMD EPYC, Intel Xeon).", "a search for a fragment's poses with the learned potential PET-MAD (91 atoms): 800 s on 16 vCPUs (AMD EPYC).", "a search for a step's saddles with the learned potential PET-MAD, 2 runs (91 to 127 atoms): 2,045 to 2,818 s each on 16 vCPUs (AMD EPYC, Intel Xeon).", "a search for a fragment's poses among spectators with the learned potential PET-MAD (127 atoms): 1,544 s on 16 vCPUs (AMD EPYC).", "rev-vdW-DF2 search for a saddle and its ends in our DFT code, with the learned potential PET-MAD choosing the steps (127 atoms): 9,003 s on 16 vCPUs (Intel Xeon).", "r²SCAN+rVV10 single point on a slab in our DFT code, with a search for lower electronic states (120 atoms): 192 s on 16 vCPUs (AMD EPYC).", "optB88-vdW single point on a slab in our DFT code, with a search for lower electronic states (120 atoms): 80 s on 16 vCPUs (AMD EPYC).", "RPBE single point on a slab in our DFT code, with a search for lower electronic states (120 atoms): 56 s on 16 vCPUs (AMD EPYC).", "rev-vdW-DF2 single point on a slab in our DFT code, with a search for lower electronic states (127 atoms): 123 s on 32 vCPUs (AMD EPYC).", "r²SCAN+rVV10 single point on a slab in our DFT code, with a search for lower electronic states (127 atoms): 243 s on 32 vCPUs (AMD EPYC).", "optB88-vdW single point on a slab in our DFT code, with a search for lower electronic states (127 atoms): 131 s on 32 vCPUs (AMD EPYC).", "RPBE single point on a slab in our DFT code, with a search for lower electronic states (127 atoms): 133 s on 32 vCPUs (AMD EPYC).", "rev-vdW-DF2 force constants of an adsorbate by finite differences in our DFT code, 2 runs (127 atoms): 1,179 to 2,290 s each on 16 vCPUs (Intel Xeon)."]}